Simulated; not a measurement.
{"fragment": "cyclo[CH(CH2CH3)CH2CH2CH2CH2CH2]", "formula": "C8H16", "face": "Mo(321)", "about": "Part of a network of reactions for the thermal atomic layer deposition of Mo on itself. The slab was cut from the crystal at rev-vdW-DF2's lattice (a = 3.149 Å), and is 8.2 Å thick, with its lowest 45% of atoms held. It has narrow (110) terraces, between close-packed steps. In rev-vdW-DF2's tests of this slab with Cl, CO and an adatom, a finer k-mesh than the energies' moved an energy of adsorption by up to 0.02 eV (0.9%), a wider cell (where the site was the same) by 0.010 eV (0.5%), and more held layers by 0.007 eV (0.4%), where the percentages are of those energies' mean size.", "method": "Plane-wave PAW DFT. rev-vdW-DF2 made the structures and vibrations, from starts that learned potentials proposed, and r²SCAN+rVV10, optB88-vdW and RPBE are single points on those structures. optB88-vdW is close kin to rev-vdW-DF2, so their agreement shows little, and RPBE has no dispersion, so it binds large fragments too weakly. A star marks what is adsorbed. Each fragment is alone in its cell on a clean face, where a film that grows is crowded and rough. Energies are electronic, with no zero-point energy unless they say so. The slab is Mo66, with its lowest 30 atoms held, in a cell of 1.11 nm² by 27.5 Å, with a dipole correction. Its k-mesh is 2×2 shifted for structures and 3×3 for energies, which are extrapolated from a Gaussian smearing of 0.2 eV. Each energy had a search for lower electronic states. rev-vdW-DF2's also tested for a magnet, and the other methods have spin only where it found one. Free molecules and solids were relaxed in rev-vdW-DF2 too, in cells and meshes of their own, and each method has one cutoff for them and the slab. Atoms count as bonded within 1.22 times the sum of their covalent radii plus 0.1 Å, and hollows of different stacking aren't told apart. Wavenumbers are with the slab held still, so by the reduced mass the stretch of a bond to one of its atoms is too low, by up to about half where that atom is much the lighter.", "search": "The learned potential PET-MAD relaxed 112 starts, which were made by docking it at random sites. It then tried 96 changes to the lowest. Another learned potential relaxed 144 more starts. DFT relaxed 5 of the proposed structures.", "known_errors": ["Against 9 binding energies of H, O and small molecules on Ru, Rh and Ir, derived from measurements, the mean absolute error was 0.33 eV (29% of the mean size) in rev-vdW-DF2, 0.49 (43%) in r²SCAN+rVV10, 0.33 (29%) in optB88-vdW and 0.29 (25%) in RPBE. In rev-vdW-DF2, all of them were too strong. RPBE's error is mostly that of NH₃ and two alkanes, which it binds too weakly or not at all. In rev-vdW-DF2, 7 differences between them of over 0.2 eV (0.61 on average) were 25% off, and 100% had the right sign. So rev-vdW-DF2 missed our pass mark (0.2 eV and 25%, with differences under 50% off and 85% right in sign). Trends between faces are barely tested. No measured case had a halogen, a precursor or a large ligand, or was on Mo or a compound.", "A random 75 early fragments were searched again, about three times as hard and from another seed. In rev-vdW-DF2 that found a state over 0.1 eV lower (3% of a mean formation energy) in 6 of them, by at most 0.8 eV. The larger ones among them had had about 50 to 65 starts on PET-MAD, where later ones have 112."], "adsorption_energy_eV": {"reaction": "cyclo[CH(CH2CH3)CH2CH2CH2CH2CH2](g) → cyclo[CH(CH2CH3)CH2CH2CH2CH2CH2]*", "rev-vdW-DF2": -0.95, "r²SCAN+rVV10": -1.19, "optB88-vdW": -1.02, "RPBE": 0.33, "range": "1.52 eV, 174% of their mean size (0.24 eV without RPBE)", "signs": "differ, but only by RPBE's"}, "formation_energy_eV": {"reaction": "8 CH4(g) → cyclo[CH(CH2CH3)CH2CH2CH2CH2CH2]* + 8 H2(g)", "rev-vdW-DF2": 4.05, "r²SCAN+rVV10": 4.52, "optB88-vdW": 3.99, "RPBE": 6.64, "range": "2.65 eV, 55% of their mean size (0.53 eV without RPBE)", "signs": "agree"}, "desorption": {"about": "Whole, by detailed balance with an ideal gas, assuming that every collision sticks with no barrier, on 15 sites a nm². It may react sooner. The adsorbate's atoms vibrate harmonically on a rigid slab, with imaginary modes and those under 50 cm⁻¹ raised to that, which understates the entropy of what is loosely bound.", "°C": [200, 300, 400], "rev-vdW-DF2_zero_point_change_on_adsorbing_eV": -0.04, "free_energy_of_adsorption_at_10_Pa_eV": {"rev-vdW-DF2": [0.32, 0.59, 0.85], "r²SCAN+rVV10": [0.08, 0.35, 0.61], "optB88-vdW": [0.24, 0.51, 0.77]}, "log10_rate_constant_per_s": {"rev-vdW-DF2": [7.3, 9.0, 10.2], "r²SCAN+rVV10": [4.7, 6.9, 8.4], "optB88-vdW": [6.5, 8.3, 9.6], "range": [2.6, 2.1, 1.8]}, "unbound_at_this_structure_or_too_weakly_bound_for_a_rate_in": ["RPBE"]}, "in_rev-vdW-DF2": {"bonded": "C to 1 Mo; H to 1 Mo", "bonds_to_the_slab_Å": {"C22–Mo(s)": [2.69], "H24–Mo(s)": [2.14]}, "own_bonds_Å": {"C1–C5": 1.53, "C5–C8": 1.54, "C8–C10": 1.54, "C10–C13": 1.53, "C13–C16": 1.53, "C16–C19": 1.53, "C8–C22": 1.53, "C19–C22": 1.53}, "bader_charge_e": -0.12, "bader_charges_e": {"C1": 0.03, "C5": -0.02, "C8": 0.06, "C10": 0.03, "C13": 0.05, "C16": 0.04, "C19": 0.05, "C22": -0.04}, "work_function_eV": {"clean": 4.45, "with_it": 3.65}, "d_band_centre_of_the_bonded_atoms_when_clean_eV": -0.15, "largest_move_of_a_slab_atom_Å": 0.09, "wavenumbers_cm-1": "17 31 42 74 93 99 124 158 208 242 271 343 359 430 447 492 547 762 791 828 836 857 885 897 930 971 1001 1010 1022 1032 1069 1079 1085 1148 1162 1188 1211 1224 1232 1252 1258 1290 1298 1316 1326 1329 1337 1357 1411 1426 1429 1432 1436 1440 1475 1490 2570 2632 2755 2776 2860 2862 2870 2878 2908 2921 2926 2959 2964 2968 2981 3014", "poses_and_their_eV_above_it_on_the_structures_mesh": [["C to 1 Mo; H to 1 Mo", 0.0], ["H to 1 Mo", 0.07], ["H to 1 Mo", 0.09], ["no bond to the slab", 0.13], ["no bond to the slab", 0.15]], "structure_Å": "C1 0.00 0.00 3.40; H2 0.31 -0.93 2.90; H3 -0.38 -0.26 4.40; H4 0.90 0.62 3.52; C5 -1.07 0.72 2.59; H6 -0.60 1.07 1.63; H7 -1.91 0.01 2.38; C8 -1.67 1.97 3.26; H9 -2.01 1.68 4.27; C10 -0.63 3.10 3.39; H11 0.24 2.75 3.98; H12 -0.26 3.35 2.38; C13 -1.23 4.35 4.04; H14 -1.50 4.13 5.09; H15 -0.46 5.15 4.07; C16 -2.46 4.85 3.28; H17 -2.16 5.18 2.27; H18 -2.90 5.73 3.78; C19 -3.51 3.74 3.14; H20 -3.91 3.47 4.13; H21 -4.36 4.10 2.53; C22 -2.89 2.51 2.49; H23 -3.65 1.70 2.38; H24 -2.49 2.85 1.48; Mo(s) -3.51 1.69 0.01"}, "run_times": ["a search for a fragment's poses with the learned potential PET-MAD (90 atoms): 492 s on 16 vCPUs (AMD EPYC).", "relaxations with a learned potential, and not DFT (90 atoms): 33 s on one shared H100.", "rev-vdW-DF2 relaxation of a slab, 6 runs (66 to 90 atoms): 29 to 817 s each on 16 vCPUs (AMD EPYC, Intel Xeon).", "rev-vdW-DF2 single point on a slab, with a search for lower electronic states, 4 runs (66 to 90 atoms): 27 to 521 s each on 16 vCPUs (AMD EPYC, Intel Xeon).", "r²SCAN+rVV10 single point on a slab, with a search for lower electronic states, 2 runs (66 to 90 atoms): 172 to 185 s each on 16 vCPUs (AMD EPYC).", "optB88-vdW single point on a slab, with a search for lower electronic states, 2 runs (66 to 90 atoms): 40 to 156 s each on 16 vCPUs (AMD EPYC, Intel Xeon).", "RPBE single point on a slab, with a search for lower electronic states, 2 runs (66 to 90 atoms): 35 to 69 s each on 16 vCPUs (AMD EPYC).", "rev-vdW-DF2 force constants of an adsorbate by finite differences in the DFT code, 4 runs (90 atoms): 613 to 2,022 s each on 16 vCPUs (AMD EPYC, Intel Xeon)."]}